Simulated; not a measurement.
{"formula": "Ti4Ge3Si", "space_group": "P2_1/m", "property": "phonon spectrum", "method": {"name": "harmonic phonons by finite displacements in r²SCAN", "program": "The DFT code for the forces and phonopy 4.13 for the interpolation, with our own scripts for the force constants and sums", "known_error": "In our tests on crystals that r²SCAN makes metals without moments, the entropy at 298 K was typically 2% from the measured one and at worst 13% too low (13 crystals), the highest optical frequency at Γ, without any longitudinal shift, typically 4% and at worst 14% (14), and the zone's boundary wasn't tested."}, "notes": ["The force constants are from frozen waves at 10 distinct wavevectors, on a superlattice that is at least 12 Å across.", "The k-mesh stands for a supercell 40 Å across, and not the 48 or more that we aim at in a metal, to keep within our limits on one calculation's memory and time.", "The electrons are smeared by 0.15 eV, which weakens any anomaly that comes from the Fermi surface.", "The sums over the modes are given whether or not the crystal survives to each temperature, and leave out anharmonicity, thermal expansion and the electrons' part.", "The k-points can move a metal's low modes far: in our tests a denser mesh raised one by half in one metal, and made a large imaginary one real in another.", "An instability that the Fermi surface causes between the calculated wavevectors could be missed, as could a weak one to a uniform strain.", "The Debye temperature is that of a Debye spectrum with the same mean frequency, and can lie far from the usual one, which rests on the sound waves.", "The dispersion's lines are in the reciprocal axes of the conventional cell, and run from Γ up to the wave that doubles the primitive cell. A point with * is interpolated, which is least sure for the lowest branches, and can make a real mode imaginary.", "Wavevectors q are in the reciprocal axes of the conventional cell."], "caution": "Some of these results are doubtful; see the notes after them.", "structure": {"cell": {"a": 5.078, "b": 3.701, "c": 13.306, "beta": 90.22}, "sites": [["Ti", "2e", 0.1244, 0.25, 0.3367], ["Ti", "2e", 0.1334, 0.25, 0.8349], ["Ti", "2e", 0.3629, 0.25, 0.5926], ["Ti", "2e", 0.3672, 0.25, 0.0892], ["Ge", "2e", 0.6518, 0.25, 0.7735], ["Ge", "2e", 0.8376, 0.25, 0.5248], ["Ge", "2e", 0.8414, 0.25, 0.0261], ["Si", "2e", 0.6491, 0.25, 0.2731]], "relaxed_in": "r²SCAN", "starting_structure": "an ordered model of a disordered alloy, made by putting other elements into a structure from the Materials Project or the Crystallography Open Database and relaxing it with the learned potential PET-OMat"}, "values": {"has_imaginary_modes": false, "highest_frequency_cm-1": 408, "optical_frequencies_at_gamma_cm-1": [79, 88, 111, 117, 121, 121, 132, 136, 144, 149, 163, 172, 172, 176, 178, 193, 197, 206, 225, 226, 226, 226, 250, 250, 252, 263, 266, 276, 278, 282, 284, 285, 287, 289, 293, 295, 296, 300, 302, 358, 360, 368, 369, 388, 390], "frequencies_at_zone_boundary_cm-1": {"q = (0, 0, 1/2)": [44, 46, 59, 60, 72, 74, 109, 115, 131, 136, 151, 154, 158, 162, 163, 168, 176, 182, 196, 202, 206, 213, 214, 221, 244, 248, 256, 261, 267, 268, 270, 272, 280, 285, 286, 286, 287, 294, 295, 297, 298, 302, 357, 362, 369, 369, 389, 390], "q = (1/2, 0, 0)": [101, 103, 104, 104, 109, 114, 126, 141, 142, 144, 157, 159, 168, 176, 181, 193, 195, 206, 213, 218, 222, 222, 222, 228, 228, 236, 244, 251, 256, 258, 264, 267, 270, 275, 280, 284, 284, 288, 289, 292, 293, 306, 350, 357, 360, 361, 389, 392], "q = (1/2, 0, 1/2)": [101, 104, 109, 111, 111, 112, 118, 120, 144, 147, 152, 166, 181, 183, 184, 193, 193, 199, 205, 206, 214, 218, 223, 224, 247, 252, 252, 254, 255, 261, 264, 265, 266, 269, 274, 275, 280, 283, 290, 293, 302, 304, 352, 355, 359, 361, 390, 391], "q = (0, 1/2, 0)": [114, 114, 126, 126, 131, 131, 135, 135, 149, 149, 158, 158, 160, 160, 181, 181, 199, 199, 201, 201, 209, 209, 236, 236, 249, 249, 252, 252, 261, 261, 274, 274, 280, 280, 284, 284, 290, 290, 304, 304, 309, 309, 352, 352, 367, 367, 408, 408], "q = (0, 1/2, 1/2)": [117, 117, 122, 122, 131, 131, 136, 136, 145, 145, 155, 155, 169, 169, 181, 181, 195, 195, 204, 204, 206, 206, 238, 238, 250, 250, 256, 256, 260, 260, 267, 267, 280, 280, 283, 283, 292, 292, 304, 304, 308, 308, 352, 352, 367, 367, 408, 408], "q = (1/2, 1/2, 0)": [118, 118, 137, 137, 146, 146, 151, 151, 160, 160, 161, 161, 175, 175, 186, 186, 204, 204, 216, 216, 224, 224, 243, 243, 246, 246, 255, 255, 260, 260, 263, 263, 274, 274, 275, 275, 289, 289, 293, 293, 296, 296, 351, 351, 356, 356, 406, 406], "q = (1/2, 1/2, 1/2)": [123, 123, 128, 128, 148, 148, 150, 150, 158, 158, 163, 163, 179, 179, 189, 189, 198, 198, 212, 212, 230, 230, 238, 238, 251, 251, 253, 253, 261, 261, 266, 266, 269, 269, 275, 275, 290, 290, 291, 291, 298, 298, 351, 351, 356, 356, 407, 407]}, "dispersion_cm-1": {"(ζ, 0, 0)": {"ζ = 0": [0, 0, 0, 79, 88, 111, 117, 121, 121, 132, 136, 144, 149, 163, 172, 172, 176, 178, 193, 197, 206, 225, 226, 226, 226, 250, 251, 252, 263, 266, 276, 278, 282, 284, 285, 287, 289, 293, 295, 296, 300, 302, 358, 360, 368, 369, 388, 390], "ζ = 1/4*": [56, 60, 96, 102, 104, 118, 123, 129, 135, 140, 145, 155, 157, 166, 167, 174, 181, 190, 195, 207, 214, 222, 225, 227, 240, 243, 246, 247, 264, 270, 272, 273, 277, 279, 284, 285, 287, 291, 291, 296, 297, 299, 354, 359, 364, 365, 389, 390], "ζ = 1/2": [101, 103, 104, 104, 109, 114, 126, 141, 142, 144, 157, 159, 168, 176, 181, 193, 195, 206, 213, 218, 222, 222, 222, 228, 228, 236, 244, 251, 256, 258, 264, 267, 270, 275, 280, 284, 284, 288, 289, 292, 293, 306, 350, 357, 360, 361, 389, 392]}, "(0, ζ, 0)": {"ζ = 0": [0, 0, 0, 79, 88, 111, 117, 121, 121, 132, 136, 144, 149, 163, 172, 172, 176, 178, 193, 197, 206, 225, 226, 226, 226, 250, 251, 252, 263, 266, 276, 278, 282, 284, 285, 287, 289, 293, 295, 296, 300, 302, 358, 360, 368, 369, 388, 390], "ζ = 1/4*": [77, 91, 91, 99, 100, 107, 129, 131, 136, 145, 149, 153, 158, 164, 168, 183, 184, 190, 194, 196, 220, 223, 231, 231, 237, 240, 249, 251, 258, 260, 269, 276, 277, 281, 282, 282, 286, 295, 298, 301, 303, 305, 355, 356, 367, 368, 397, 398], "ζ = 1/2": [114, 114, 126, 126, 131, 131, 135, 135, 149, 149, 158, 158, 160, 160, 181, 181, 199, 199, 201, 201, 209, 209, 236, 236, 249, 249, 252, 252, 261, 261, 274, 274, 280, 280, 284, 284, 290, 290, 304, 304, 309, 309, 352, 352, 367, 367, 408, 408]}, "(0, 0, ζ)": {"ζ = 0": [0, 0, 0, 79, 88, 111, 117, 121, 121, 132, 136, 144, 149, 163, 172, 172, 176, 178, 193, 197, 206, 225, 226, 226, 226, 250, 251, 252, 263, 266, 276, 278, 282, 284, 285, 287, 289, 293, 295, 296, 300, 302, 358, 360, 368, 369, 388, 390], "ζ = 1/4*": [23, 30, 37, 65, 87, 99, 105, 119, 126, 137, 143, 149, 152, 163, 164, 171, 179, 183, 196, 197, 203, 214, 219, 230, 235, 247, 252, 260, 264, 265, 272, 279, 279, 284, 285, 286, 288, 294, 295, 296, 299, 302, 357, 361, 368, 369, 388, 390], "ζ = 1/2": [44, 46, 59, 60, 72, 74, 109, 115, 131, 136, 151, 154, 158, 162, 163, 168, 176, 182, 196, 202, 206, 213, 214, 221, 244, 248, 256, 261, 267, 268, 270, 272, 280, 285, 286, 286, 287, 294, 295, 297, 298, 302, 357, 362, 369, 369, 389, 390]}}, "density_of_states": {"bin_width_cm-1": 25, "percent_of_modes": [0, 0, 1, 2, 7, 10, 9, 8, 7, 9, 14, 16, 3, 0, 8, 3, 2]}, "mean_frequency_cm-1": 231, "mean_frequency_by_element_cm-1": {"Ti": 234, "Ge": 195, "Si": 325}, "debye_temperature_of_the_mean_frequency_K": 442, "widest_gap_cm-1": 41, "branch_groups": [{"branches": 42, "range_cm-1": [0, 309], "kinetic_energy_percent": {"Ti": 54, "Ge": 42}}, {"branches": 4, "range_cm-1": [350, 369], "kinetic_energy_percent": {"Si": 70, "Ti": 24}}, {"branches": 2, "range_cm-1": [388, 408], "kinetic_energy_percent": {"Si": 80, "Ti": 15}}], "zero_point_energy_meV_per_atom": 42.9, "vibrational_free_energy_meV_per_atom": {"50 K": 43, "100 K": 41, "200 K": 29, "298 K": 7, "600 K": -101, "1000 K": -302}, "vibrational_entropy_J_per_K_mol_atoms": {"50 K": 1.2, "100 K": 6.0, "200 K": 17.0, "298 K": 25.5, "600 K": 41.9, "1000 K": 54.4}, "isochoric_heat_capacity_J_per_K_mol_atoms": {"50 K": 3.3, "100 K": 11.4, "200 K": 19.7, "298 K": 22.3, "600 K": 24.2, "1000 K": 24.7}, "isochoric_specific_heat_at_298_K_J_per_g_K": 0.408, "mean_on_site_force_constant_N_per_m": {"Ti": 167, "Ge": 183, "Si": 187}, "rms_displacement_along_one_axis_at_298_K_Å": {"Ti": 0.068, "Ge": 0.067, "Si": 0.068}, "rms_displacement_along_one_axis_at_0_K_Å": {"Ti": 0.041, "Ge": 0.037, "Si": 0.046}, "rms_displacement_by_axis_at_298_K_Å": {"Ti": {"a": 0.066, "b": 0.07, "c": 0.067}, "Ge": {"a": 0.067, "b": 0.063, "c": 0.07}, "Si": {"a": 0.069, "b": 0.064, "c": 0.072}}}, "ground_state": {"method": "r²SCAN", "program": "dft", "energy_above_hull_meV_per_atom": 32, "magnetic_order": "none"}, "notes_on_the_results": {"notes": ["The zone's boundary is listed only where a wave doubles the cell. The softest mode there has 51% of its kinetic energy on Ge and 42% on Ti, and moves the atoms mostly along a.", "It's calculated as a metal, without LO–TO splitting, so if the real crystal has a gap, the top of each band of modes may be too low."]}, "run_times": {"this_property": ["r²SCAN single point, 177 runs: from 22 s (16 atoms, 240 k-points) to 6.7 min (32 atoms, 120 k-points) on 16 vCPUs, summing to 7.6 h.", "phonopy, phonon spectrum and thermal properties from given force constants (16 atoms): 2 s on 4 vCPUs (Intel Xeon).", "phonopy, phonon density of states from given force constants (16 atoms): 1 s on 4 vCPUs (Intel Xeon).", "phonopy, phonon dispersion from given force constants (16 atoms): 1 s on 4 vCPUs (Intel Xeon).", "Together these used 122 vCPU-hours."]}}